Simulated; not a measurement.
{"material": "ZrO2 with Y on 12.5% of the cation sites and Mo on 6.25% of the cation sites, stress-free", "series": ["Fluorite oxides with 4 Y on cation sites and 2 Mo on cation sites, in a cell of 32 formula units, stress-free: the host changes", "ZrO2 with 4 X on cation sites and 2 Mo on cation sites, in a cell of 32 formula units, stress-free: the element X changes", "ZrO2 with 2n Y on cation sites and n Mo on cation sites, in a cell of 32 formula units, stress-free: the number n changes"], "method": "Plane-wave PAW DFT in our DFT code, with static nuclei, in a neutral periodic cell of 32 formula units, Zr26Y4Mo2O64. Structures were searched with the learned potential PET-MAD, which also proposed the steps, and relaxed on r²SCAN+rVV10's forces at the k-point (¼, ¼, ¼). Values in r²SCAN, PBEsol and LDA are each relaxed again in that functional, on its own lattice, and HSE06's are single points on the r²SCAN+rVV10 structures. Energies, gaps and charges are taken on four k-points that include Γ, after a search for lower electronic states, which also tries spin in the main method, and in the others if the gap is narrow. A gap is between the last filled and the first empty level there, a defect's included. The smooth cutoff is centred at 570 eV, or 510 eV in HSE06. The cell's edges are free and its angles held, but for the monoclinic phase's own. The polar phase's long axis is a, its polar and spacer layers alternate along b, and its polar axis is c. Space groups are those of the pure oxides. Each phase was tested for a plateau by relaxing its atoms further, towards 0.001 eV/Å, and then its cell if they moved, and any fall of over 0.5 meV per formula unit was kept. The cations are in one fixed quasi-random arrangement. Coordinations are Hoppe's effective ones, with their weighted bond lengths. The search for the tetragonal phase leans against forms in which Hf and Zr lose their eighth bond, and of two searches for a sevenfold phase, one that keeps it whole is preferred to one that half collapses. Two cells' levels are lined up by the mean electrostatic potential at their O atoms. There is no vibrational, surface or interface energy.", "known_errors": ["The checks against measurements give mean differences, for r²SCAN+rVV10 unless another method is named. Our marks were set beforehand. A value's is in brackets, and changes between compositions or stresses have to be within 50% of their size, with 80% going the right way.", "The polar phase's lattice constants, against measured ones of HfO2 with Ce, Y or Zr and of ZrO2: 0.6% off on 16 values (mark 1%). This met our marks.", "The HSE06 gap, against a film of Hf0.5Zr0.5O2: 6% too high on 1 value (mark 10%). This met our marks.", "The tetragonal phase's energy over the monoclinic's at 0 K, against the heats of that change in hot HfO2 and ZrO2: 28% too high on 2 values (mark 30%); the change is 98% off. This missed our marks.", "Whether the dopants with which one lab found a high remanent polarisation (Y, La, Sr, Ba, Nd, Sm and Er) favour polar over monoclinic HfO2, at 6.25%, more than those with a low one (Al, Ga, In, Mg, Co and Ni): 42 of 42 pairs go the right way. This met our marks. The order within either group wasn't tested.", "Which way HfO2's phases move with more Y, Sr, Ba, Mg or Ce, against experiment: 5 of 6 go the right way. This met our marks. The wrong one is Mg's.", "Other dopants weren't checked, nor the effects of vacancies or strain.", "VASP's r²SCAN+rVV10 differs by 6% on 23 energies (of 36 meV per formula unit on average).", "In undoped crystals, on 33 energies (of 47 meV per formula unit on average), the differences from the RPA are 6% for r²SCAN+rVV10, 33% for r²SCAN, 13% for PBEsol, 35% for LDA and 50% for HSE06.", "A doped cell's stress-free phases are searched twice, the second time harder. So a lower form may remain.", "Another quasi-random arrangement of the dopants changed 84 energies between phases by 24% on average, and 28 meV per formula unit at most."], "energy_over_the_polar_phase_meV_per_formula_unit": {"monoclinic (P2₁/c)": {"r²SCAN+rVV10": -20.7, "r²SCAN": -32.5, "PBEsol": -39.8, "LDA": -31.2, "HSE06": -40.0, "methods_agree_on_the_sign": "yes"}, "antipolar orthorhombic (Pbca)": {"r²SCAN+rVV10": -3.9, "r²SCAN": 1.9, "PBEsol": -2.0, "LDA": -6.4, "HSE06": 6.3, "methods_agree_on_the_sign": "no"}, "tetragonal (P4₂/nmc)": {"r²SCAN+rVV10": -30.3, "r²SCAN": -26.1, "PBEsol": -27.3, "LDA": -41.0, "HSE06": -29.5, "methods_agree_on_the_sign": "yes"}}, "lowest_of_these": {"r²SCAN+rVV10": "tetragonal", "r²SCAN": "monoclinic", "PBEsol": "monoclinic", "LDA": "tetragonal", "HSE06": "monoclinic"}, "r²SCAN+rVV10_over_the_polar_phase_in_two_other_quasi_random_arrangements_searched_once_meV_per_formula_unit": [{"monoclinic": -14.7, "antipolar": 0.4, "tetragonal": -18.3}, {"monoclinic": -12.0, "antipolar": -10.1, "tetragonal": -37.0}], "changes": {"from": "ZrO2, stress-free", "the monoclinic (P2₁/c) phase's energy over the polar phase's, in meV per formula unit": {"r²SCAN+rVV10": 13.5, "r²SCAN": 17.9, "PBEsol": 12.9, "LDA": 8.3, "HSE06": 22.7, "methods_agree_on_the_sign": "yes"}, "the antipolar orthorhombic (Pbca) phase's energy over the polar phase's, in meV per formula unit": {"r²SCAN+rVV10": 9.9, "r²SCAN": 11.9, "PBEsol": 9.2, "LDA": 6.8, "HSE06": 13.7, "methods_agree_on_the_sign": "yes"}, "the tetragonal (P4₂/nmc) phase's energy over the polar phase's, in meV per formula unit": {"r²SCAN+rVV10": -57.1, "r²SCAN": -56.5, "PBEsol": -53.3, "LDA": -51.1, "HSE06": -61.2, "methods_agree_on_the_sign": "yes"}, "the polar phase's gap, in eV": {"r²SCAN+rVV10": -2.25, "r²SCAN": -2.21, "PBEsol": -2.0, "LDA": -2.07, "HSE06": -2.4, "methods_agree_on_the_sign": "yes"}, "the polar phase's last filled and first empty levels, in eV": {"HSE06": [0.11, -2.29]}}, "phases": {"polar orthorhombic (Pca2₁)": {"search": "PET-MAD relaxed 51 starts, of which 51 kept this phase, and r²SCAN+rVV10 refined 4.", "r²SCAN+rVV10": {"a_b_c_A": [5.307, 5.093, 5.11], "volume_per_cation_site_A3": 34.54, "by_element": {"Y": {"coordination": 6.7, "bond_A": 2.267, "bader_charge_e": 2.25}, "Zr": {"coordination": 6.6, "bond_A": 2.142, "bader_charge_e": 2.69}, "Mo": {"coordination": 5.0, "bond_A": 1.896, "bader_charge_e": 2.84}, "O": {"coordination": 3.2, "bond_A": 2.124, "bader_charge_e": -1.32}}, "mean_anion_shifts_from_fluorite_A": {"tetragonal_along_a": 0.365, "polar_along_c": 0.264, "antipolar_along_c": 0.261}, "rms_shift_from_the_pure_phase_A": 0.12}, "r²SCAN": {"a_b_c_A": [5.329, 5.106, 5.126]}, "PBEsol": {"a_b_c_A": [5.291, 5.082, 5.098]}, "LDA": {"a_b_c_A": [5.24, 5.044, 5.056]}, "gap_eV": {"r²SCAN+rVV10": 2.15, "r²SCAN": 2.19, "PBEsol": 1.87, "LDA": 1.83, "HSE06": 3.12}}, "monoclinic (P2₁/c)": {"search": "PET-MAD relaxed 51 starts, of which 51 kept this phase, and r²SCAN+rVV10 refined 3.", "r²SCAN+rVV10": {"a_b_c_A": [5.288, 5.147, 5.255], "angles_deg": [90.0, 90.0, 98.9], "volume_per_cation_site_A3": 35.33, "by_element": {"Y": {"coordination": 6.8, "bond_A": 2.257, "bader_charge_e": 2.24}, "Zr": {"coordination": 6.6, "bond_A": 2.142, "bader_charge_e": 2.68}, "Mo": {"coordination": 5.9, "bond_A": 1.954, "bader_charge_e": 2.84}, "O": {"coordination": 3.3, "bond_A": 2.131, "bader_charge_e": -1.32}}}, "r²SCAN": {"a_b_c_A": [5.347, 5.177, 5.246], "angles_deg": [90.0, 90.0, 99.3]}, "PBEsol": {"a_b_c_A": [5.3, 5.15, 5.233], "angles_deg": [90.0, 90.0, 99.5]}, "LDA": {"a_b_c_A": [5.236, 5.105, 5.201], "angles_deg": [90.0, 90.0, 99.3]}, "gap_eV": {"r²SCAN+rVV10": 2.13, "r²SCAN": 2.1, "PBEsol": 1.81, "LDA": 1.82, "HSE06": 3.08}, "last_filled_and_first_empty_levels'_shifts_from_the_polar_phase_eV": {"HSE06": [0.01, -0.02]}}, "antipolar orthorhombic (Pbca)": {"search": "PET-MAD relaxed 51 starts, of which 51 kept this phase, and r²SCAN+rVV10 refined 2.", "r²SCAN+rVV10": {"a_b_c_A": [5.28, 5.064, 5.108], "volume_per_cation_site_A3": 34.14, "by_element": {"Y": {"coordination": 6.8, "bond_A": 2.27, "bader_charge_e": 2.25}, "Zr": {"coordination": 6.7, "bond_A": 2.147, "bader_charge_e": 2.69}, "Mo": {"coordination": 5.7, "bond_A": 1.939, "bader_charge_e": 2.84}, "O": {"coordination": 3.3, "bond_A": 2.133, "bader_charge_e": -1.32}}}, "r²SCAN": {"a_b_c_A": [5.29, 5.08, 5.123]}, "PBEsol": {"a_b_c_A": [5.266, 5.053, 5.096]}, "LDA": {"a_b_c_A": [5.226, 5.014, 5.053]}, "gap_eV": {"r²SCAN+rVV10": 2.16, "r²SCAN": 2.18, "PBEsol": 1.89, "LDA": 1.86, "HSE06": 3.13}, "last_filled_and_first_empty_levels'_shifts_from_the_polar_phase_eV": {"HSE06": [-0.1, -0.08]}}, "tetragonal (P4₂/nmc)": {"search": "PET-MAD relaxed 51 starts, of which 51 kept this phase, and r²SCAN+rVV10 refined 2.", "r²SCAN+rVV10": {"a_b_c_A": [5.213, 5.131, 5.113], "volume_per_cation_site_A3": 34.19, "by_element": {"Y": {"coordination": 7.6, "bond_A": 2.305, "bader_charge_e": 2.26}, "Zr": {"coordination": 6.7, "bond_A": 2.158, "bader_charge_e": 2.7}, "Mo": {"coordination": 4.2, "bond_A": 1.812, "bader_charge_e": 2.83}, "O": {"coordination": 3.2, "bond_A": 2.126, "bader_charge_e": -1.32}}, "rms_shift_from_the_pure_phase_A": 0.23, "share_of_Hf_and_Zr_with_eight_bonds_of_those_that_vacancies_allow": 0.73}, "r²SCAN": {"a_b_c_A": [5.242, 5.14, 5.125]}, "PBEsol": {"a_b_c_A": [5.191, 5.12, 5.1]}, "LDA": {"a_b_c_A": [5.121, 5.085, 5.058]}, "gap_eV": {"r²SCAN+rVV10": 2.65, "r²SCAN": 2.67, "PBEsol": 2.36, "LDA": 2.29, "HSE06": 3.69}, "last_filled_and_first_empty_levels'_shifts_from_the_polar_phase_eV": {"HSE06": [-0.13, 0.44]}}, "non-polar orthorhombic (Pbcn)": {"search": "PET-MAD relaxed 27 starts, of which 0 kept this phase, and r²SCAN+rVV10 refined 2.", "not_found": "In r²SCAN+rVV10 it relaxed to a structure nearer to the tetragonal phase. It ended 0.23 Å rms from the pure tetragonal phase, with 0 atoms over 0.7 Å from its sites, and 11% of the way to the monoclinic phase. That end lies at -30.3 meV per formula unit from the polar phase."}}, "r²SCAN+rVV10_structure_of_the_polar_phase": {"cell_A": [[10.615, 0.0, 0.0], [0.0, 10.187, 0.0], [0.0, 0.0, 10.221]], "fractional_positions": {"Y": "0.0144 0.0058 0.9968; 0.5106 0.5044 0.5063; 0.4874 0.7446 0.7488; 0.7383 0.5081 0.2539", "Zr": "0.0118 0.0096 0.5021; 0.9826 0.2423 0.2494; 0.9885 0.2439 0.7506; 0.0153 0.5076 0.9988; 0.0126 0.5143 0.5000; 0.9812 0.7437 0.2543; 0.9820 0.7442 0.7515; 0.2279 0.0031 0.2543; 0.2351 0.0085 0.7483; 0.2611 0.2429 0.9914; 0.2617 0.2380 0.4989; 0.2348 0.5127 0.7453; 0.2700 0.7447 0.9988; 0.2620 0.7425 0.5007; 0.5222 0.0065 0.0002; 0.5110 0.9999 0.5035; 0.4859 0.2412 0.7518; 0.5139 0.5108 0.9904; 0.4879 0.7407 0.2457; 0.7399 0.0053 0.2492; 0.7357 0.0132 0.7468; 0.7688 0.2411 0.0015; 0.7711 0.2486 0.5060; 0.7358 0.5095 0.7511; 0.7653 0.7368 0.9976; 0.7606 0.7433 0.5002", "Mo": "0.2335 0.5106 0.2474; 0.4913 0.2314 0.2585", "O": "0.1441 0.1487 0.1302; 0.1119 0.1440 0.3778; 0.1364 0.1438 0.6232; 0.1242 0.1516 0.8703; 0.0689 0.4192 0.1876; 0.1919 0.4138 0.4101; 0.0748 0.4066 0.6686; 0.1814 0.4078 0.9239; 0.1501 0.6332 0.1333; 0.1138 0.6423 0.3739; 0.1299 0.6475 0.6257; 0.1150 0.6425 0.8785; 0.0721 0.9004 0.1830; 0.1784 0.9103 0.4292; 0.0641 0.9121 0.6792; 0.1878 0.9015 0.9175; 0.3986 0.1355 0.1344; 0.3628 0.1020 0.3734; 0.3840 0.1145 0.6226; 0.3672 0.1022 0.8802; 0.3018 0.3692 0.1768; 0.4307 0.3260 0.3991; 0.3246 0.3502 0.6608; 0.4268 0.3413 0.9269; 0.3843 0.6004 0.1278; 0.3486 0.6034 0.3612; 0.3684 0.6107 0.6218; 0.3648 0.6037 0.8776; 0.3200 0.8470 0.1773; 0.4310 0.8349 0.4276; 0.3160 0.8543 0.6645; 0.4342 0.8402 0.9435; 0.6394 0.1397 0.1267; 0.6037 0.1427 0.3646; 0.6360 0.1512 0.6193; 0.6152 0.1435 0.8742; 0.5497 0.3745 0.1791; 0.6797 0.3978 0.4328; 0.5698 0.4083 0.6985; 0.6816 0.4070 0.9402; 0.6248 0.6377 0.1208; 0.6127 0.6532 0.3749; 0.6419 0.6399 0.6249; 0.6231 0.6386 0.8769; 0.5681 0.9102 0.1800; 0.6811 0.9164 0.4305; 0.5691 0.9242 0.6756; 0.6810 0.9084 0.9263; 0.8837 0.1046 0.1320; 0.8610 0.1136 0.3777; 0.8884 0.1098 0.6275; 0.8626 0.1141 0.8712; 0.8266 0.3372 0.1708; 0.9371 0.3474 0.4258; 0.8246 0.3454 0.6789; 0.9377 0.3413 0.9280; 0.8941 0.6154 0.1218; 0.8684 0.6141 0.3819; 0.8858 0.6090 0.6269; 0.8672 0.5981 0.8762; 0.8140 0.8391 0.1775; 0.9275 0.8492 0.4241; 0.8157 0.8451 0.6755; 0.9235 0.8316 0.9219"}}, "run_times": ["one phase's search with PET-MAD, and its r²SCAN+rVV10 relaxations in our DFT code, 20 runs (96 atoms): 123 to 566 s each on 8 vCPUs (AMD EPYC, Intel Xeon).", "tighter r²SCAN+rVV10 relaxations of the phases in our DFT code, 12 runs (96 atoms): 44 to 208 s each on 8 vCPUs (AMD EPYC, Intel Xeon).", "r²SCAN+rVV10 single points in our DFT code, with a search for lower electronic states and Bader charges (96 atoms): 1,781 s on 8 vCPUs (AMD EPYC).", "the phases, bands and saddle relaxed again in r²SCAN, in our DFT code, with steps from PET-MAD (96 atoms): 1,770 s on 8 vCPUs (AMD EPYC).", "tighter r²SCAN relaxations of the phases in our DFT code (96 atoms): 316 s on 8 vCPUs (Intel Xeon).", "r²SCAN single points in our DFT code, with a search for lower electronic states (96 atoms): 789 s on 8 vCPUs (Intel Xeon).", "the phases, bands and saddle relaxed again in PBEsol, in our DFT code, with steps from PET-MAD (96 atoms): 1,201 s on 8 vCPUs (Intel Xeon).", "tighter PBEsol relaxations of the phases in our DFT code (96 atoms): 207 s on 8 vCPUs (Intel Xeon).", "PBEsol single points in our DFT code, with a search for lower electronic states (96 atoms): 142 s on 8 vCPUs (AMD EPYC).", "the phases, bands and saddle relaxed again in LDA, in our DFT code, with steps from PET-MAD (96 atoms): 1,769 s on 8 vCPUs (Intel Xeon).", "tighter LDA relaxations of the phases in our DFT code (96 atoms): 193 s on 8 vCPUs (AMD EPYC).", "LDA single points in our DFT code, with a search for lower electronic states (96 atoms): 143 s on 8 vCPUs (AMD EPYC).", "HSE06 single points in our DFT code, with a search for lower electronic states (96 atoms): 2,433 s on 16 vCPUs (AMD EPYC).", "r²SCAN+rVV10 single points in our DFT code, with a search for lower electronic states, 2 runs (96 atoms): 287 to 334 s each on 8 vCPUs (AMD EPYC, Intel Xeon).", "HSE06 single points in our DFT code, with a search for lower electronic states, 2 runs (96 atoms): 31 to 56 s each on one H100."]}